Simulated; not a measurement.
{"formula": "NaP2", "space_group": "C2/m", "property": "relaxed structure and formation energy", "method": {"name": "r²SCAN", "program": "dft", "known_error": "On compounds other than oxides and halides in our tests, it missed measured formation enthalpies by 0.06 eV per atom and volumes by 1.6% on average. Its competing phases and elements may have used any of our builds. Put on one zero, their energies agreed within 0.13 meV per atom in nine of ten, but about one magnetic run in fifty ended in another state."}, "notes": ["A learned potential took the relaxation's first steps, and DFT finished it. No distortion of lower symmetry was looked for, except any that an order of spins or orbitals brings, so the crystal may be unstable against one.", "The hull is built from a list of measured and predicted phases of these elements, in the same method. Most of those were relaxed by a learned potential and then loosely by DFT, which in a few left the potential's cell as it was.", "A label such as P1 counts that element's sites, in the structure's order.", "The formation energy is relative to bcc Na and black P (measured enthalpies usually start from red P or else from white P, which lies higher).", "Our list of phases has no other structure of this formula, so none was compared."], "structure": {"cell": {"a": 12.906, "b": 3.334, "c": 6.016, "beta": 99.01}, "sites": [["Na", "4i", 0.1658, 0, 0.2309], ["P", "4i", 0.135, 0, 0.734], ["P", "4i", 0.4781, 0, 0.3132]], "relaxed_in": "r²SCAN", "before_relaxation": {"source": "a calculated one from the Open Quantum Materials Database", "space_group": "C2/m", "cell": {"a": 13.034, "b": 3.333, "c": 5.975, "beta": 99.01}, "sites": [["Na", "4i", 0.1642, 0, 0.2258], ["P", "4i", 0.1362, 0, 0.728], ["P", "4i", 0.4772, 0, 0.3118]]}}, "values": {"formation_energy_eV_per_atom": -0.409, "energy_above_hull_meV_per_atom": 15, "cohesive_energy_eV_per_atom": 3.02, "band_gap_eV": 1.03, "gap_is_direct": false, "least_direct_gap_eV": 1.56, "density_g_per_cm3": 2.21, "volume_Å3_per_atom": 21.3, "magnetic_order": "none", "dimensions_of_bonding": 3, "is_polar": false, "nearest_neighbours_Å": {"P–P": 2.2, "Na–P": 2.95}, "neighbours": {"Na": "6 P (1 at 2.95, 4 at 3.04 and 1 at 3.11 Å)", "P1": "2 P at 2.20 Å (98° apart) and 4 Na (1 at 2.95, 2 at 3.04 and 1 at 3.11 Å)", "P2": "3 P (2 at 2.20 and 1 at 2.23 Å) and 2 Na at 3.04 Å"}, "shortest_distances_of_other_pairs_Å": {"Na–Na": 3.33}, "lowest_mixture_of_other_formulas": [{"formula": "Na3P7", "space_group": "P2_12_12_1", "share_of_atoms": 0.833, "formation_energy_eV_per_atom": -0.406, "structure_is_by_analogy": true}, {"formula": "NaP", "space_group": "P2_1/c", "share_of_atoms": 0.167, "formation_energy_eV_per_atom": -0.514, "structure_is_by_analogy": true}], "energy_above_that_mixture_meV_per_atom": 15}, "notes_on_the_results": {"notes": ["Through its 6 P, Na shares edges with 6 Na, and corners with 2 Na (Na–P–Na 165°).", "The NaP in the mixture lies 4 meV per atom below a measured form, which is in space group P2_12_12_1 (COD 1528277).", "The relaxed crystal is itself among the listed phases, one from OQMD.", "No moments survive from a start with parallel spins.", "The band gap is indirect, from a point near k = (0.99, 0.08, 0) to a point near k = (0, 0.36, 0). The least direct gap lies at the zone-boundary point k = (1, 0, 0). Here k is in the reciprocal axes of the conventional cell.", "At its size, the gap in r²SCAN is typically 20 to 40% too narrow, by our tests, and can be under half the real one."]}, "run_times": {"relaxation_and_ground_state": ["The learned potential PET-MAD, first guess at the structure, which DFT may not use (6 atoms): 12 s on 4 vCPUs (AMD EPYC).", "r²SCAN single point, 2 runs (6 atoms): 7 s (80 k-points, spin-polarised) and 7 s (288 k-points) on 4 vCPUs (Intel Xeon).", "r²SCAN relaxation (6 atoms, 80 k-points, 7 steps): 9 s on 4 vCPUs (Intel Xeon).", "r²SCAN single point with band energies, 3 runs (6 atoms, 80 k-points): from 5 s (bands at 28 k-points) to 12 s (bands at 142 k-points) on 4 vCPUs, summing to 22 s.", "Together these used 3.8 vCPU-minutes."]}}